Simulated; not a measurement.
{"formula": "Li2BeF4", "space_group": "R-3", "property": "relaxed structure and ground state", "method": {"name": "PBE+D3", "program": "dft", "in_general": "The crystal is relaxed with density functional theory in a plane-wave PAW code, using PBE+D3, with spin. That is PBE, a GGA functional, with the D3(BJ) correction for dispersion forces. DFT starts from a learned potential's guess (PET-MAD or PET-OMat) where that lies near the starting structure, and from the starting structure too where the guess goes far. A few collinear magnetic orders are tried wherever a moment survives, and the relaxation keeps the starting symmetry unless such an order lowers it. All this is at 0 K, for perfectly ordered crystals, without zero-point energy, spin–orbit coupling or a Hubbard U."}, "structure": {"cell": {"a": 13.326, "c": 8.925}, "sites": [["Li", "18f", 0.0163, 0.2075, 0.0849], ["Li", "18f", 0.0208, 0.2147, 0.4185], ["Be", "18f", 0.0151, 0.2114, 0.7504], ["F", "18f", 0.0056, 0.3235, 0.7511], ["F", "18f", 0.0752, 0.2034, 0.8964], ["F", "18f", 0.0819, 0.2088, 0.6067], ["F", "18f", 0.1048, 0.216, 0.2519]], "relaxed_in": "PBE+D3", "starting_structure": "a measured one from the Crystallography Open Database", "before_relaxation": {"space_group": "R-3", "cell": {"a": 13.29, "c": 8.91}, "sites": [["Li", "18f", 0.0163, 0.2073, 0.0849], ["Li", "18f", 0.0215, 0.2154, 0.4184], ["Be", "18f", 0.0155, 0.2117, 0.7507], ["F", "18f", 0.0059, 0.3232, 0.7514], ["F", "18f", 0.075, 0.2035, 0.8959], ["F", "18f", 0.0818, 0.2092, 0.6077], ["F", "18f", 0.1058, 0.2163, 0.2519]]}}, "values": {"volume_Å3_per_atom": 10.89, "density_g_per_cm3": 2.15, "formation_energy_eV_per_atom": -3.122, "band_gap_eV": 7.8, "least_direct_gap_eV": 7.8, "magnetic_order": "none"}, "measured": ["Measured at an unlisted temperature: a = 13.290 Å and c = 8.910 Å (Burns and Gordon, Acta Crystallographica 20, 135, 1966; COD 2310361). The relaxed volume is 0.7% larger. In the measured cell, the relaxed fractional coordinates put every atom within 0.02 Å of its measured place."], "notes_on_the_results": {"notes": ["Relaxed Li₂BeF₄: space group R-3, 42 atoms in the primitive cell, 10.89 Å³ per atom, 2.15 g/cm³", "Neighbours: Li1 and Li2 have 4 F at 1.85 to 1.89 Å [LiF₄ tetrahedron, angles 104 to 117°]. Be has 4 F (2 at 1.56 and 2 at 1.57 Å) [BeF₄ tetrahedron]. F1, F2, F3 and F4 have 1 Be at 1.56 to 1.57 Å and 2 Li at 1.85 to 1.89 Å. The shortest Li–Be distance is 2.96 Å, Li–Li 2.98 Å and Be–Be 3.99 Å.", "Formation energy: −3.122 eV per atom, from bcc Li (space group Im-3m), hcp Be (space group P6_3/mmc) and F₂ molecules.", "Magnetism: no moments survive from a start with parallel spins.", "Band gap (PBE+D3): 7.80 eV, direct, at Γ. The valence bands are as high at a point near k = (0.01, 0.06, 0.32), to within 0.01 eV. Here k is in the reciprocal axes of the conventional cell."]}, "run_times": {"this_calculation": ["The learned potential PET-MAD, first guess at the structure, which DFT may not use (42 atoms): 11 s on 4 vCPUs (AMD EPYC).", "PBE+D3 single point (42 atoms, 3×3×3 k-mesh, spin-polarised): 11 s on 4 vCPUs (AMD EPYC).", "PBE+D3 single point (42 atoms, 5×5×5 k-mesh): 7 s on 16 vCPUs (AMD EPYC).", "PBE+D3 relaxation (42 atoms, 3×3×3 k-mesh, 6 steps): 5 s on 16 vCPUs (AMD EPYC).", "PBE+D3 single point with band energies, 3 runs (42 atoms, 3×3×3 k-mesh): from 5 s (bands at 19 k-points) to 10 s (bands at 47 k-points) on 16 vCPUs (AMD EPYC), summing to 22 s.", "s-dftd3, D3 dispersion energies at several volumes (42 atoms): 2 s on 4 vCPUs (AMD EPYC).", "Together these used 11 vCPU-minutes."]}}